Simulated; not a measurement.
{"formula": "ZnCo(PO4)(OH)", "space_group": "P-1", "property": "infrared spectrum", "method": {"name": "r²SCAN+U (U = 2.3 eV on Co), from the harmonic vibrations at Γ and the Born charges, with those charges from Berry phases, and with the electronic permittivity in HSE06", "program": "dft", "known_error": "In our tests of r²SCAN on 200 measured infrared and Raman lines of 41 crystals, half of the frequencies were within 1.6% and nine in ten within 7%, soft ones worst, but no intensity was compared with a measurement; none of those tests was on a magnet."}, "notes": ["In our tests HSE06's electronic permittivity was 5% below the measured one in MnO, and 7 to 25% below PBEsol+U's in four oxides.", "By symmetry, the optical modes are 24Ag, seen in Raman spectra alone; and 27Au, seen in infrared spectra alone.", "Only a few kinds of bond are examined in naming a mode's motion, so it may also stretch others.", "The lines are at their harmonic, transverse frequencies. Stability away from Γ wasn't calculated. Intensities are areas, averaged over directions and for a mole of the formula as it's written. A relative one has the largest as 100, and is null where symmetry forbids the line. Only the main shares of the kinetic energy are given.", "Harmonic stretches of bonds to H lie several per cent above the real ones.", "The remaining notes are on the crystal's structure and ground state.", "In our tests on oxides, the gap in r²SCAN with a U missed measured ones by 0.5 eV on average, and was about as often too wide as too narrow.", "r²SCAN+U can choose the wrong magnetic order, or give one to a crystal that really has none."], "caution": "Some of these results are doubtful; see the notes after them.", "structure": {"cell": {"a": 5.27, "b": 5.581, "c": 7.371, "alpha": 94.79, "beta": 100.01, "gamma": 92.91}, "sites": [["Zn", "2i", 0.3878, 0.292, 0.3655], ["Co", "1a", 0, 0, 0], ["Co", "1c", 0, 0.5, 0], ["H", "2i", 0.0922, 0.7573, 0.7196], ["P", "2i", 0.4444, 0.2019, 0.7821], ["O", "2i", 0.0523, 0.2742, 0.2179], ["O", "2i", 0.2577, 0.2501, 0.9163], ["O", "2i", 0.2737, 0.774, 0.1168], ["O", "2i", 0.379, 0.9494, 0.6784], ["O", "2i", 0.4122, 0.3902, 0.6356]], "relaxed_in": "r²SCAN+U (U = 2.3 eV on Co)", "starting_structure": "a calculated one from the Materials Project"}, "values": {"infrared_active_lines": 27, "strongest_line_cm-1": 3590, "its_intensity_km_per_mol": 882, "total_intensity_km_per_mol": 5829, "highest_polar_longitudinal_frequency_cm-1": 3612, "lines": [{"frequency_cm-1": 87, "symmetry": "Ag", "relative_intensity": null, "raman_active": true, "kinetic_energy": "Zn 77%, O 19%"}, {"frequency_cm-1": 96, "symmetry": "Au", "relative_intensity": 0, "raman_active": false, "kinetic_energy": "O 59%, Zn 26%"}, {"frequency_cm-1": 99, "symmetry": "Au", "relative_intensity": 1, "raman_active": false, "kinetic_energy": "O 39%, Zn 33%, Co 27%"}, {"frequency_cm-1": 101, "symmetry": "Ag", "relative_intensity": null, "raman_active": true, "kinetic_energy": "O 69%, Zn 23%"}, {"frequency_cm-1": 114, "symmetry": "Ag", "relative_intensity": null, "raman_active": true, "kinetic_energy": "Zn 49%, O 46%"}, {"frequency_cm-1": 130, "symmetry": "Au", "relative_intensity": 0, "raman_active": false, "kinetic_energy": "Co 87%"}, {"frequency_cm-1": 156, "symmetry": "Au", "relative_intensity": 6, "raman_active": false, "kinetic_energy": "Co 40%, O 32%, Zn 26%"}, {"frequency_cm-1": 160, "symmetry": "Ag", "relative_intensity": null, "raman_active": true, "kinetic_energy": "O 72%, P 19%", "motion": "shifts PO₄ groups"}, {"frequency_cm-1": 174, "symmetry": "Au", "relative_intensity": 6, "raman_active": false, "kinetic_energy": "Co 53%, Zn 28%, O 18%"}, {"frequency_cm-1": 180, "symmetry": "Ag", "relative_intensity": null, "raman_active": true, "kinetic_energy": "Zn 62%, O 31%"}, {"frequency_cm-1": 189, "symmetry": "Au", "relative_intensity": 3, "raman_active": false, "kinetic_energy": "O 43%, Co 38%, Zn 15%"}, {"frequency_cm-1": 201, "symmetry": "Ag", "relative_intensity": null, "raman_active": true, "kinetic_energy": "O 74%"}, {"frequency_cm-1": 215, "symmetry": "Au", "relative_intensity": 3, "raman_active": false, "kinetic_energy": "Co 39%, O 30%, Zn 27%"}, {"frequency_cm-1": 240, "symmetry": "Ag", "relative_intensity": null, "raman_active": true, "kinetic_energy": "O 79%"}, {"frequency_cm-1": 245, "symmetry": "Au", "relative_intensity": 12, "raman_active": false, "kinetic_energy": "O 54%, Co 22%"}, {"frequency_cm-1": 257, "symmetry": "Ag", "relative_intensity": null, "raman_active": true, "kinetic_energy": "O 74%, Zn 15%"}, {"frequency_cm-1": 265, "symmetry": "Au", "relative_intensity": 26, "raman_active": false, "kinetic_energy": "Co 43%, O 43%"}, {"frequency_cm-1": 291, "symmetry": "Au", "relative_intensity": 9, "raman_active": false, "kinetic_energy": "O 60%, Co 24%"}, {"frequency_cm-1": 297, "symmetry": "Au", "relative_intensity": 15, "raman_active": false, "kinetic_energy": "Co 65%, O 31%"}, {"frequency_cm-1": 307, "symmetry": "Ag", "relative_intensity": null, "raman_active": true, "kinetic_energy": "O 80%"}, {"frequency_cm-1": 318, "symmetry": "Au", "relative_intensity": 13, "raman_active": false, "kinetic_energy": "O 63%, Co 31%", "motion": "shifts OH groups"}, {"frequency_cm-1": 336, "symmetry": "Ag", "relative_intensity": null, "raman_active": true, "kinetic_energy": "O 77%"}, {"frequency_cm-1": 353, "symmetry": "Au", "relative_intensity": 6, "raman_active": false, "kinetic_energy": "O 72%"}, {"frequency_cm-1": 383, "symmetry": "Ag", "relative_intensity": null, "raman_active": true, "kinetic_energy": "O 91%", "motion": "shifts OH groups"}, {"frequency_cm-1": 409, "symmetry": "Au", "relative_intensity": 10, "raman_active": false, "kinetic_energy": "O 77%, Co 17%"}, {"frequency_cm-1": 434, "symmetry": "Ag", "relative_intensity": null, "raman_active": true, "kinetic_energy": "O 94%", "motion": "bends PO₄ groups"}, {"frequency_cm-1": 456, "symmetry": "Ag", "relative_intensity": null, "raman_active": true, "kinetic_energy": "O 91%", "motion": "bends PO₄ groups"}, {"frequency_cm-1": 461, "symmetry": "Au", "relative_intensity": 0, "raman_active": false, "kinetic_energy": "O 82%", "motion": "bends PO₄ groups"}, {"frequency_cm-1": 472, "symmetry": "Au", "relative_intensity": 0, "raman_active": false, "kinetic_energy": "O 90%", "motion": "bends PO₄ groups"}, {"frequency_cm-1": 527, "symmetry": "Ag", "relative_intensity": null, "raman_active": true, "kinetic_energy": "O 78%", "motion": "shifts OH groups"}, {"frequency_cm-1": 541, "symmetry": "Au", "relative_intensity": 11, "raman_active": false, "kinetic_energy": "O 82%", "motion": "shifts OH groups"}, {"frequency_cm-1": 547, "symmetry": "Au", "relative_intensity": 14, "raman_active": false, "kinetic_energy": "O 65%, P 30%", "motion": "bends PO₄ groups"}, {"frequency_cm-1": 564, "symmetry": "Ag", "relative_intensity": null, "raman_active": true, "kinetic_energy": "O 73%, P 20%", "motion": "bends PO₄ groups"}, {"frequency_cm-1": 584, "symmetry": "Au", "relative_intensity": 14, "raman_active": false, "kinetic_energy": "O 75%, P 22%", "motion": "bends PO₄ groups"}, {"frequency_cm-1": 589, "symmetry": "Ag", "relative_intensity": null, "raman_active": true, "kinetic_energy": "O 74%, P 26%", "motion": "bends PO₄ groups"}, {"frequency_cm-1": 612, "symmetry": "Au", "relative_intensity": 29, "raman_active": false, "kinetic_energy": "O 69%, P 24%", "motion": "bends PO₄ groups"}, {"frequency_cm-1": 614, "symmetry": "Ag", "relative_intensity": null, "raman_active": true, "kinetic_energy": "O 71%, P 20%", "motion": "bends PO₄ groups"}, {"frequency_cm-1": 754, "symmetry": "Au", "relative_intensity": 30, "raman_active": false, "kinetic_energy": "H 83%, O 15%", "motion": "turns OH groups"}, {"frequency_cm-1": 754, "symmetry": "Ag", "relative_intensity": null, "raman_active": true, "kinetic_energy": "H 82%, O 17%", "motion": "turns OH groups"}, {"frequency_cm-1": 934, "symmetry": "Au", "relative_intensity": 76, "raman_active": false, "kinetic_energy": "O 70%, P 28%", "motion": "stretches P–O"}, {"frequency_cm-1": 976, "symmetry": "Ag", "relative_intensity": null, "raman_active": true, "kinetic_energy": "O 71%, H 20%", "motion": "stretches P–O"}, {"frequency_cm-1": 983, "symmetry": "Au", "relative_intensity": 61, "raman_active": false, "kinetic_energy": "H 65%, O 29%", "motion": "turns OH groups"}, {"frequency_cm-1": 991, "symmetry": "Ag", "relative_intensity": null, "raman_active": true, "kinetic_energy": "O 54%, H 37%", "motion": "stretches P–O"}, {"frequency_cm-1": 1000, "symmetry": "Au", "relative_intensity": 34, "raman_active": false, "kinetic_energy": "O 73%", "motion": "stretches P–O"}, {"frequency_cm-1": 1015, "symmetry": "Ag", "relative_intensity": null, "raman_active": true, "kinetic_energy": "O 48%, P 30%, H 23%", "motion": "stretches P–O antisymmetrically"}, {"frequency_cm-1": 1018, "symmetry": "Ag", "relative_intensity": null, "raman_active": true, "kinetic_energy": "O 52%, P 34%", "motion": "stretches P–O antisymmetrically"}, {"frequency_cm-1": 1049, "symmetry": "Au", "relative_intensity": 83, "raman_active": false, "kinetic_energy": "O 51%, P 36%", "motion": "stretches P–O antisymmetrically"}, {"frequency_cm-1": 1057, "symmetry": "Au", "relative_intensity": 97, "raman_active": false, "kinetic_energy": "O 59%, P 39%", "motion": "stretches P–O antisymmetrically"}, {"frequency_cm-1": 1093, "symmetry": "Ag", "relative_intensity": null, "raman_active": true, "kinetic_energy": "O 61%, P 39%", "motion": "stretches P–O antisymmetrically"}, {"frequency_cm-1": 3590, "symmetry": "Au", "relative_intensity": 100, "raman_active": false, "kinetic_energy": "H 94%", "motion": "stretches O–H"}, {"frequency_cm-1": 3591, "symmetry": "Ag", "relative_intensity": null, "raman_active": true, "kinetic_energy": "H 94%", "motion": "stretches O–H"}]}, "ground_state": {"method": "r²SCAN+U", "program": "dft", "energy_above_hull_meV_per_atom": 0, "magnetic_order": "antiferromagnetic"}, "notes_on_the_results": {"notes": ["The second strongest line, at 1057 cm⁻¹, is 97% as strong as the strongest, so a small error could make them change places.", "The Born charges, as means over directions and each element's atoms, are 2.11 for Zn, 2.19 for Co, 0.51 for H, 3.63 for P and −1.69 for O. A line's dipole needn't follow from the mean Born charges, since their principal values run from 1.81 to 2.60 for Co, from 0.24 to 0.96 for H and from −2.91 to −0.98 for O."]}, "run_times": {"this_property": ["r²SCAN+U finite-difference Γ-point phonons with their ground state (36 atoms, 24 k-points, spin-polarised): 43 min on 16 vCPUs (AMD EPYC).", "r²SCAN+U single point with Berry-phase polarisation, 55 runs (36 atoms, 36 k-points, spin-polarised): 20 to 74 s each on 16 vCPUs, summing to 37 min.", "HSE06 single point (36 atoms, 8 k-points, spin-polarised): 9.1 min on 16 vCPUs (AMD EPYC).", "HSE06 DFPT permittivity and Born charges with their ground state (36 atoms, 8 k-points, further k-points of its own for the field's response, spin-polarised): 6.4 min on 32 vCPUs (AMD EPYC).", "Together these used 27 vCPU-hours."]}}